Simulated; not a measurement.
{"series": "recombinative desorption, as the crystal changes (reaction: Cl* + H* → HCl(g); face: (001)-2×1; cover of the other sites: none; site: neighbouring atoms of two dimers in one row; a guest atom: with one As atom as the first atom's partner in its dimer)", "what_changes": "the crystal", "about": "These values are gathered from the members' own records, and the series may have further members that aren't given here. A pair of members is compared in the methods that have both. The methods disagree on it if two put it in opposite orders, each by more than any stated margin, and it's otherwise too close to tell if one is within that margin. Signs are counted likewise. A percentage is null where the mean size is within the margin. Agreement between methods doesn't show that they're right.", "quantities": [{"quantity": "the largest rise on the whole way from the reactants to the products, any desorption included, in eV", "methods_and_checks": ["Plane-wave PAW DFT on slabs in the DFT code, with no zero-point terms. A learned potential proposed the structures, r²SCAN+rVV10 converged them, and any other method is a single point on those. This sort of step missed our check against measurements. Against 6 measured barriers to the desorption of H₂ from Si, Ge and diamond, and of HCl and HBr from Ge, with zero-point terms added and the lowest of our mechanisms for each, r²SCAN+rVV10 was off by 0.33 eV on average (15% of their mean size), and too high in 4. On the same structures the error was 0.34 eV (15%) in HSE06-D3(BJ), 0.43 eV (19%) in rev-vdW-DF2, 0.49 eV (21%) in RPBE. Of 8 differences over 0.3 eV between those cases, r²SCAN+rVV10 had the right sign in 8, and was off by 0.63 eV (39%) on average. Most of the references rest on desorption peaks with an assumed prefactor, and are uncertain by about 15%. The largest misses, on diamond, are each for one mechanism. RPBE has no dispersion term, so can put a state that dispersion binds, as it does a large adsorbed molecule, far too high. The methods' agreement is therefore also counted without it."], "members": [{"member": "Ge, at neighbouring atoms of two dimers in one row (Ge–Cl and Ge–H)", "note": "No saddle was found.", "r²SCAN+rVV10": 2.05, "HSE06-D3(BJ)": 2.01, "rev-vdW-DF2": 1.67, "RPBE": 1.39}, {"member": "Si, at neighbouring atoms of two dimers in one row (Si–Cl and Si–H)", "note": "Its own record lists a doubt. Its saddle is very loose, or another motion's.", "r²SCAN+rVV10": 3.03, "HSE06-D3(BJ)": 2.98, "rev-vdW-DF2": 2.76, "RPBE": 2.74}], "agreement": {"margin": 0.03, "all methods but RPBE": {"on_each_member's_sign": {"agree": 2, "disagree": 0}, "on_each_pair's_order": {"agree": 1, "disagree": 0}}, "all methods": {"on_each_member's_sign": {"agree": 2, "disagree": 0}, "on_each_pair's_order": {"agree": 1, "disagree": 0}}, "HSE06-D3(BJ) against r²SCAN+rVV10": {"on_each_member's_sign": {"agree": 2, "disagree": 0}, "on_each_pair's_order": {"agree": 1, "disagree": 0}, "mean_difference": -0.045, "mean_absolute_difference_as_percent_of_the_mean_size": 1.8, "mean_absolute_difference_in_changes_between_members_as_percent_of_their_mean_size": 1.0}, "rev-vdW-DF2 against r²SCAN+rVV10": {"on_each_member's_sign": {"agree": 2, "disagree": 0}, "on_each_pair's_order": {"agree": 1, "disagree": 0}, "mean_difference": -0.325, "mean_absolute_difference_as_percent_of_the_mean_size": 12.8, "mean_absolute_difference_in_changes_between_members_as_percent_of_their_mean_size": 11.2}, "RPBE against r²SCAN+rVV10": {"on_each_member's_sign": {"agree": 2, "disagree": 0}, "on_each_pair's_order": {"agree": 1, "disagree": 0}, "mean_difference": -0.475, "mean_absolute_difference_as_percent_of_the_mean_size": 18.7, "mean_absolute_difference_in_changes_between_members_as_percent_of_their_mean_size": 37.8}}}, {"quantity": "the reaction energy, in eV", "methods_and_checks": ["Plane-wave PAW DFT on slabs in the DFT code, with no zero-point terms. A learned potential proposed the structures, r²SCAN+rVV10 converged them, and any other method is a single point on those. This sort of step missed our check against measurements. Against 6 measured barriers to the desorption of H₂ from Si, Ge and diamond, and of HCl and HBr from Ge, with zero-point terms added and the lowest of our mechanisms for each, r²SCAN+rVV10 was off by 0.33 eV on average (15% of their mean size), and too high in 4. On the same structures the error was 0.34 eV (15%) in HSE06-D3(BJ), 0.43 eV (19%) in rev-vdW-DF2, 0.49 eV (21%) in RPBE. Of 8 differences over 0.3 eV between those cases, r²SCAN+rVV10 had the right sign in 8, and was off by 0.63 eV (39%) on average. Most of the references rest on desorption peaks with an assumed prefactor, and are uncertain by about 15%. The largest misses, on diamond, are each for one mechanism. RPBE has no dispersion term, so can put a state that dispersion binds, as it does a large adsorbed molecule, far too high. The methods' agreement is therefore also counted without it."], "members": [{"member": "Ge, at neighbouring atoms of two dimers in one row (Ge–Cl and Ge–H)", "r²SCAN+rVV10": 2.05, "HSE06-D3(BJ)": 2.01, "rev-vdW-DF2": 1.67, "RPBE": 1.39}, {"member": "Si, at neighbouring atoms of two dimers in one row (Si–Cl and Si–H)", "note": "Its own record lists a doubt.", "r²SCAN+rVV10": 3.01, "HSE06-D3(BJ)": 2.95, "rev-vdW-DF2": 2.74, "RPBE": 2.42}], "agreement": {"margin": 0.03, "all methods but RPBE": {"on_each_member's_sign": {"agree": 2, "disagree": 0}, "on_each_pair's_order": {"agree": 1, "disagree": 0}}, "all methods": {"on_each_member's_sign": {"agree": 2, "disagree": 0}, "on_each_pair's_order": {"agree": 1, "disagree": 0}}, "HSE06-D3(BJ) against r²SCAN+rVV10": {"on_each_member's_sign": {"agree": 2, "disagree": 0}, "on_each_pair's_order": {"agree": 1, "disagree": 0}, "mean_difference": -0.05, "mean_absolute_difference_as_percent_of_the_mean_size": 2.0, "mean_absolute_difference_in_changes_between_members_as_percent_of_their_mean_size": 2.1}, "rev-vdW-DF2 against r²SCAN+rVV10": {"on_each_member's_sign": {"agree": 2, "disagree": 0}, "on_each_pair's_order": {"agree": 1, "disagree": 0}, "mean_difference": -0.325, "mean_absolute_difference_as_percent_of_the_mean_size": 12.8, "mean_absolute_difference_in_changes_between_members_as_percent_of_their_mean_size": 11.5}, "RPBE against r²SCAN+rVV10": {"on_each_member's_sign": {"agree": 2, "disagree": 0}, "on_each_pair's_order": {"agree": 1, "disagree": 0}, "mean_difference": -0.625, "mean_absolute_difference_as_percent_of_the_mean_size": 24.7, "mean_absolute_difference_in_changes_between_members_as_percent_of_their_mean_size": 7.3}}}]}